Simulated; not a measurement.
{"material": "amorphous Si₈₀Ba₂₀ oxide", "family": "silicate glasses and oxynitrides", "design": {"base": "Si", "second": "Ba", "second_percent": 20, "third": null, "third_percent": 0, "fourth": null, "fourth_percent": 0, "nitrogen": 0}, "nominal_atomic_percent": {"Ba": 7.14, "O": 64.29, "Si": 28.57}, "method": "One cell of this glass, which learned potentials quenched from the melt and DFT then relaxed. One cell's values scatter about the glass's. Springs kept the hot anions from pairing. So fast a quench leaves more disorder than a real glass has, and the composition may really crystallise or unmix. VASP then calculated the cells in r²SCAN+rVV10 at one k-point, without spin. A cell counts as relaxed if no force is over 0.15 eV/Å. A learned potential proposes how the ions follow a strain or a field, and directions in which it slides are pinned. That can leave one cell's modulus a fifth too high. The moduli are Voigt's averages, an upper bound. Neighbours are counted within 1.32 times the cation's usual distance to its three nearest anions, and their means are over the cations. The mean bond length averages each kind of bond's median. The formation energy is from the elements' crystals and molecules, whose runs had their own cutoff and k-meshes, with no correction. The electrons' responses are plain r²SCAN's. The spectrum is of independent electrons on a finer mesh, with the empty bands raised by HSE06's shift. Tauc's line is fitted where α is 30,000 to 200,000 per cm, and no gap is given where it ends well below the cells' lowest transitions. The index is at 633 nm, from ε∞ in a finite field, with that spectrum's dispersion.", "check_against_measurements": {"summary": "Against measurements on dense films and bulk glasses of oxides and oxynitrides, this method's mean error, and its root-mean-square error in a change, were: density 1% low and 5% (45 cases); Young's modulus 18% low and 21% (29 cases); index 1% high and 3% (34 cases); dielectric constant κ 3% low and 37% (76 cases); Tauc gap 13% low and 23% (31 cases, and 1 with no value). Over amorphous materials of all sorts, they were 1% high and 2% for 50 bond lengths, and 1% high and 13% for 53 coordination numbers. No formation energy or thermal conductivity was compared.", "properties": {"density": {"bar": "met", "least_change_taken_as_resolved": "12%"}, "Young's modulus": {"bar": "missed, with an error in a change of 21% (23% among films), against a bar of 11% and 64% for predicting no change", "least_change_taken_as_resolved": "26%"}, "refractive index": {"bar": "missed, with an error in a change of 4.1% among films, against a bar of 3.5% and 19% for predicting no change", "least_change_taken_as_resolved": "7%"}, "dielectric constant κ": {"bar": "missed, with an error in a change of 37% (45% among films), against a bar of 15% and 90% for predicting no change", "least_change_taken_as_resolved": "57%"}, "Tauc gap": {"bar": "missed, with an error in a change of 23%, against a bar of 9% and 39% for predicting no change", "least_change_taken_as_resolved": "26%"}, "mean bond length": {"bar": "missed, with an error in a change of 2.7% among films, against a bar of 2% and 22% for predicting no change", "least_change_taken_as_resolved": "4%"}, "mean coordination number": {"bar": "missed, with an error in a change of 13% (15% among films), against a bar of 10% and 69% for predicting no change", "least_change_taken_as_resolved": "17%"}}}, "atoms_in_the_cell": {"Ba": 7, "O": 65, "Si": 29}, "density_g_per_cm3": 2.969, "youngs_modulus_gpa": 56.448, "mean_coordination": 4.556, "mean_bond_length_angstrom": 1.961, "formation_energy_ev_per_atom": -3.043, "static_dielectric_constant": 6.134, "refractive_index": 1.542, "tauc_gap_ev": 6.424, "bulk_modulus_gpa": 36.707, "shear_modulus_gpa": 22.694, "electronic_dielectric_constant": 2.346, "hse06_gap_between_levels_at_gamma_ev": 5.343, "failures": [], "structure_from_the_learned_potential": {"cubic_cell_side_angstrom": 11.706, "positions_angstrom": {"Ba": [[8.645, 1.15, 8.794], [10.542, 2.749, 0.113], [6.335, 2.049, 0.581], [0.116, 9.862, 2.821], [10.241, 6.403, 4.725], [2.807, 6.647, 4.634], [11.254, 4.903, 7.881]], "O": [[10.991, 2.347, 8.51], [1.94, 8.932, 7.26], [8.023, 3.073, 10.547], [10.037, 0.498, 10.722], [11.536, 4.792, 10.522], [2.644, 8.366, 2.659], [4.626, 10.892, 8.627], [11.499, 10.63, 6.736], [10.059, 9.924, 0.32], [3.936, 4.352, 9.262], [8.964, 9.273, 7.601], [8.898, 11.655, 6.023], [1.656, 1.812, 11.687], [4.937, 0.156, 6.247], [0.264, 8.36, 5.203], [7.93, 9.311, 5.267], [0.788, 5.323, 3.785], [8.316, 5.541, 11.168], [6.234, 6.62, 6.878], [5.884, 0.868, 10.27], [10.514, 6.962, 11.646], [8.968, 10.972, 3.52], [11.002, 0.398, 1.494], [6.555, 4.097, 6.408], [1.92, 7.515, 9.565], [2.985, 10.762, 1.766], [8.76, 5.698, 6.696], [0.733, 10.999, 11.356], [3.971, 3.534, 6.797], [4.649, 5.032, 4.695], [6.997, 10.859, 7.411], [5.902, 4.574, 11.013], [11.35, 4.995, 1.428], [7.384, 10.507, 0.638], [1.728, 6.313, 7.177], [4.138, 0.312, 3.894], [1.167, 1.245, 6.812], [10.73, 3.501, 5.628], [9.036, 7.443, 9.48], [11.403, 0.936, 4.718], [2.858, 8.682, 0.01], [9.462, 8.398, 3.256], [3.925, 1.745, 8.753], [1.795, 3.579, 1.935], [4.998, 9.095, 1.31], [1.252, 0.758, 9.321], [8.309, 9.931, 9.994], [8.186, 8.093, 0.15], [3.665, 1.668, 1.699], [5.289, 2.464, 4.842], [4.032, 7.436, 8.11], [1.789, 3.185, 8.334], [6.918, 9.418, 2.949], [11.191, 3.05, 3.057], [3.679, 3.626, 0.089], [9.1, 1.892, 4.156], [6.614, 8.332, 8.735], [3.344, 0.055, 10.726], [5.51, 11.559, 1.833], [7.265, 4.978, 8.756], [1.37, 6.548, 0.242], [3.794, 6.246, 11.075], [6.837, 0.469, 4.413], [5.215, 9.163, 6.67], [1.535, 10.723, 5.172]], "Si": [[7.28, 5.363, 7.138], [5.315, 0.879, 4.864], [8.234, 10.241, 6.533], [5.101, 3.888, 5.652], [3.358, 9.132, 1.493], [4.491, 0.485, 9.613], [8.367, 9.436, 3.683], [0.871, 9.474, 6.151], [6.208, 10.076, 1.678], [8.526, 9.658, 11.585], [2.503, 7.263, 11.046], [8.186, 8.711, 8.917], [10.654, 2.425, 4.493], [9.032, 6.969, 11.05], [8.465, 0.466, 4.497], [0.496, 4.283, 2.655], [0.522, 0.142, 5.863], [5.377, 10.677, 7.232], [5.507, 7.842, 7.612], [11.662, 5.807, 0.021], [2.646, 2.689, 0.925], [3.977, 0.196, 2.31], [10.864, 11.369, 0.104], [3.42, 3.192, 8.248], [2.377, 7.499, 7.994], [1.762, 0.408, 10.787], [0.78, 1.877, 8.264], [7.391, 4.523, 10.282], [4.292, 4.75, 10.765]]}}, "structure_relaxed_by_dft": {"cubic_cell_side_angstrom": 11.634, "positions_angstrom": {"Ba": [[8.551, 1.116, 8.758], [10.428, 2.743, 0.161], [6.314, 2.073, 0.643], [0.117, 9.773, 2.805], [10.139, 6.344, 4.644], [2.808, 6.622, 4.6], [11.184, 4.893, 7.84]], "O": [[10.914, 2.332, 8.435], [1.924, 8.861, 7.244], [7.992, 3.036, 10.511], [9.995, 0.501, 10.662], [11.436, 4.761, 10.489], [2.59, 8.305, 2.608], [4.619, 10.823, 8.609], [11.435, 10.576, 6.726], [9.995, 9.872, 0.346], [3.946, 4.377, 9.181], [8.937, 9.172, 7.521], [8.863, 11.561, 5.952], [1.617, 1.828, 11.607], [4.888, 0.166, 6.234], [0.237, 8.298, 5.186], [7.888, 9.223, 5.194], [0.799, 5.291, 3.816], [8.307, 5.493, 11.141], [6.172, 6.552, 6.838], [5.894, 0.882, 10.235], [10.474, 6.968, 11.618], [8.879, 10.902, 3.434], [10.939, 0.414, 1.523], [6.526, 4.041, 6.379], [1.85, 7.391, 9.505], [2.921, 10.708, 1.735], [8.721, 5.683, 6.669], [0.747, 10.924, 11.32], [3.925, 3.546, 6.72], [4.685, 5.031, 4.613], [6.967, 10.765, 7.346], [5.889, 4.555, 10.971], [11.249, 4.995, 1.474], [7.319, 10.475, 0.603], [1.754, 6.235, 7.099], [4.064, 0.296, 3.878], [1.202, 1.256, 6.759], [10.64, 3.49, 5.59], [9.016, 7.377, 9.43], [11.324, 0.921, 4.696], [2.782, 8.659, 11.592], [9.415, 8.334, 3.163], [3.953, 1.766, 8.699], [1.8, 3.602, 1.929], [4.929, 9.043, 1.244], [1.253, 0.729, 9.25], [8.286, 9.879, 9.906], [8.111, 8.056, 0.144], [3.628, 1.672, 1.682], [5.235, 2.45, 4.789], [4.008, 7.392, 8.121], [1.787, 3.179, 8.316], [6.85, 9.315, 2.884], [11.138, 3.015, 3.034], [3.656, 3.615, 0.059], [9.025, 1.881, 4.102], [6.591, 8.264, 8.689], [3.347, 0.095, 10.69], [5.451, 11.49, 1.824], [7.235, 4.95, 8.721], [1.393, 6.459, 0.281], [3.807, 6.245, 11.02], [6.766, 0.445, 4.38], [5.166, 9.093, 6.627], [1.543, 10.641, 5.151]], "Si": [[7.243, 5.319, 7.102], [5.25, 0.868, 4.835], [8.201, 10.146, 6.463], [5.079, 3.876, 5.591], [3.295, 9.088, 1.44], [4.498, 0.505, 9.578], [8.305, 9.355, 3.604], [0.861, 9.406, 6.135], [6.145, 10.012, 1.629], [8.474, 9.62, 11.505], [2.476, 7.204, 10.978], [8.167, 8.638, 8.851], [10.579, 2.402, 4.463], [8.994, 6.934, 11.009], [8.395, 0.449, 4.442], [0.498, 4.269, 2.668], [0.538, 0.144, 5.833], [5.341, 10.605, 7.199], [5.47, 7.782, 7.582], [11.585, 5.777, 0.059], [2.622, 2.699, 0.906], [3.918, 0.199, 2.291], [10.809, 11.309, 0.127], [3.415, 3.204, 8.189], [2.361, 7.419, 7.952], [1.755, 0.412, 10.728], [0.78, 1.87, 8.214], [7.374, 4.491, 10.244], [4.292, 4.747, 10.695]]}}, "run_times": ["melt and quench on the learned potential PET-MAD-S 1.6 (with VASP's single points, to correct its pressure), 6 runs (98 to 101 atoms): 6,038 to 6,612 s each on 4 vCPUs (AMD EPYC).", "r²SCAN+rVV10 relaxation in VASP, 6 runs (98 to 101 atoms): 926 to 2,435 s each on 16 vCPUs (AMD EPYC).", "r²SCAN response to a field in VASP, 4 runs (98 to 101 atoms): 1,697 to 3,031 s each on 16 vCPUs (AMD EPYC).", "r²SCAN+rVV10 force constants in VASP, 4 runs (98 to 101 atoms): 625 to 968 s each on 16 vCPUs (AMD EPYC).", "r²SCAN+rVV10 elastic constants in VASP, 6 runs (98 to 101 atoms): 688 to 2,501 s each on 16 vCPUs (AMD EPYC).", "HSE06 levels in VASP, 4 runs (98 to 101 atoms): 200 to 231 s each on 16 vCPUs (AMD EPYC, Intel Xeon).", "r²SCAN optical spectrum in VASP, 4 runs (98 to 101 atoms): 671 to 1,043 s each on 16 vCPUs (AMD EPYC)."]}